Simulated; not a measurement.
{"formula": "Ba3PbO4", "space_group": "C2/m", "property": "band gap", "method": {"name": "HSE06, without phonons or spin–orbit coupling, but for the values that name the coupling", "program": "dft", "known_error": "In our tests on 150 semiconductors to which it gave 1 to 4 eV, HSE06 missed the measured gap by 0.3 eV on average, and was up to about 1 eV too narrow in ionic ones."}, "notes": ["The change that spin–orbit coupling makes to the gap is from HSE06 made self-consistent with it.", "Coordinates of k are in the reciprocal axes of the conventional cell."], "values": {"band_gap_eV": 3.11, "gap_type": "indirect", "valence_top_at": "zone-boundary point k = (0, 1, 0.5)", "conduction_bottom_at": "Γ", "least_direct_gap_eV": 3.86, "least_direct_gap_at": "zone-boundary point k = (0, 1, 0)", "band_gap_with_spin_orbit_eV": 3.14, "least_direct_gap_with_spin_orbit_eV": 3.46}, "structure": {"cell": {"a": 7.734, "b": 7.871, "c": 10.942, "beta": 90.01}, "sites": [["Ba", "4g", 0, 0.248, 0], ["Ba", "4h", 0, 0.2489, 0.5], ["Ba", "4i", 0.2481, 0, 0.7475], ["Pb", "4i", 0.242, 0, 0.2626], ["O", "4i", 0.2476, 0, 0.4878], ["O", "4i", 0.2469, 0, 0.9755], ["O", "8j", 0.047, 0.2042, 0.2565]], "relaxed_in": "r²SCAN", "starting_structure": "a calculated one from the Alexandria database"}, "ground_state": {"method": "r²SCAN", "program": "dft", "energy_above_hull_meV_per_atom": 16, "band_gap_eV": 2.5, "band_gap_with_spin_orbit_eV": 2.53, "magnetic_order": "none"}, "notes_on_the_results": {"notes": ["The remaining notes are on the crystal's structure and ground state.", "Another structure of this formula, one from our own calculations in space group R3m, lies 14 meV per atom below the crystal."]}, "run_times": {"this_property": ["HSE06 single point with band energies, 2 runs (16 atoms): 16 s (16 k-points, bands at 1 k-point) and 33 s (30 k-points, bands at 4 k-points) on 16 vCPUs (Intel Xeon).", "HSE06+SOC single point with band energies (16 atoms, 16 k-points, bands at 1 k-point): 86 s on 32 vCPUs (Intel Xeon).", "Together these used 59 vCPU-minutes."]}}